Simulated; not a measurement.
{"formula": "C9H11BO4", "space_group": "P-1", "property": "relaxed structure and formation energy", "method": {"name": "r²SCAN+rVV10", "program": "dft", "known_error": "On molecular and organic crystals with hydrogen in our tests, none with a Hubbard U, it put 14 formation energies 0.1 eV per atom below their measured enthalpies, and made volumes 5% too small, on average. Its competing phases and elements may have used any of our builds. Put on one zero, their energies agreed within 0.13 meV per atom in nine of ten, but about one magnetic run in fifty ended in another state."}, "notes": ["The hull is built from a list of measured and predicted phases of these elements, in the same method. Most of those were relaxed by a learned potential and then loosely by DFT, which in a few left the potential's cell as it was.", "The formation energy leaves out zero-point energy, which matters with so much hydrogen.", "The cohesive energy is relative to free atoms, and not to free molecules.", "An organic compound can lie far above the hull and still keep, since its bonds change only over high barriers.", "The groups are judged by their atoms' distances, and leave out bonds to metals.", "A label such as C1 counts that element's sites, in the structure's order.", "The formation energy is relative to graphite, H₂ molecules, α-rhombohedral B and O₂ molecules.", "Our list of phases has no other structure of this formula, so none was compared.", "In a crystal of molecules, the gap in r²SCAN+rVV10 was typically 35 to 45% narrower than by G₀W₀ in our tests."], "structure": {"cell": {"a": 5.415, "b": 8.449, "c": 10.132, "alpha": 111.26, "beta": 97.1, "gamma": 95.01}, "sites": [["C", "2i", 0.0488, 0.4747, 0.2922], ["C", "2i", 0.0795, 0.3643, 0.8471], ["C", "2i", 0.1328, 0.503, 0.8077], ["C", "2i", 0.1431, 0.7511, 0.2074], ["C", "2i", 0.2011, 0.7756, 0.7188], ["C", "2i", 0.2451, 0.3156, 0.9519], ["C", "2i", 0.2737, 0.5893, 0.3514], ["C", "2i", 0.3005, 0.167, 0.5217], ["C", "2i", 0.3206, 0.7275, 0.31], ["H", "2i", 0.1623, 0.0522, 0.4844], ["H", "2i", 0.1887, 0.8687, 0.6679], ["H", "2i", 0.2175, 0.8415, 0.8349], ["H", "2i", 0.2328, 0.0699, 0.0758], ["H", "2i", 0.2087, 0.2814, 0.5586], ["H", "2i", 0.3066, 0.5902, 0.8525], ["H", "2i", 0.288, 0.418, 0.0586], ["H", "2i", 0.3669, 0.7125, 0.6947], ["H", "2i", 0.4066, 0.5662, 0.429], ["H", "2i", 0.4205, 0.2789, 0.9143], ["H", "2i", 0.3972, 0.1656, 0.4332], ["B", "2i", 0.1263, 0.8775, 0.1299], ["O", "2i", 0.0238, 0.3447, 0.3391], ["O", "2i", 0.1058, 0.1689, 0.9622], ["O", "2i", 0.2932, 0.0099, 0.1375], ["O", "2i", 0.4697, 0.1559, 0.637]], "relaxed_in": "r²SCAN+rVV10", "before_relaxation": {"source": "a measured one from the Crystallography Open Database", "space_group": "P-1", "cell": {"a": 5.666, "b": 8.465, "c": 10.467, "alpha": 109.35, "beta": 98.65, "gamma": 95.75}, "sites": [["C", "2i", 0.0446, 0.4718, 0.2895], ["C", "2i", 0.0748, 0.3666, 0.848], ["C", "2i", 0.1293, 0.5042, 0.808], ["C", "2i", 0.1416, 0.7454, 0.2029], ["C", "2i", 0.1995, 0.7756, 0.714], ["C", "2i", 0.2362, 0.3145, 0.9505], ["C", "2i", 0.2645, 0.5834, 0.3451], ["C", "2i", 0.3103, 0.1765, 0.5366], ["C", "2i", 0.3133, 0.719, 0.3029], ["H", "2i", 0.1725, 0.0892, 0.5129], ["H", "2i", 0.1955, 0.8597, 0.671], ["H", "2i", 0.2162, 0.8296, 0.812], ["H", "2i", 0.2395, 0.0667, 0.0844], ["H", "2i", 0.259, 0.2855, 0.5632], ["H", "2i", 0.276, 0.5773, 0.8448], ["H", "2i", 0.278, 0.4054, 0.0397], ["H", "2i", 0.3343, 0.7175, 0.6947], ["H", "2i", 0.3782, 0.5658, 0.4109], ["H", "2i", 0.384, 0.2867, 0.9186], ["H", "2i", 0.3863, 0.1613, 0.4582], ["B", "2i", 0.1256, 0.874, 0.1269], ["O", "2i", 0.0187, 0.343, 0.3391], ["O", "2i", 0.0992, 0.1683, 0.9604], ["O", "2i", 0.2885, 0.004, 0.1343], ["O", "2i", 0.4787, 0.1667, 0.6488]]}}, "values": {"formation_energy_eV_per_atom": -0.431, "energy_above_hull_meV_per_atom": 231, "cohesive_energy_eV_per_atom": 4.94, "band_gap_eV": 3.91, "gap_is_direct": false, "least_direct_gap_eV": 3.92, "density_g_per_cm3": 1.52, "volume_Å3_per_atom": 8.49, "magnetic_order": "none", "covalent_groups_of_non_metals_per_formula_unit": {"C9H11BO4": 1}, "dimensions_of_bonding": 0, "is_polar": false, "nearest_neighbours_Å": {"H–O": 0.98, "C–H": 1.08, "B–O": 1.35, "C–O": 1.35, "C–C": 1.39}, "neighbours": {"C1 and C9": "1 O at 1.35 Å and 2 C at 1.39 to 1.41 Å", "C2": "3 C (1 at 1.39, 1 at 1.40 and 1 at 1.50 Å)", "C3 and C7": "1 H at 1.08 Å and 2 C at 1.39 to 1.40 Å (C–C–C 117 to 120°)", "C4": "2 C at 1.40 and 1.41 Å and 1 B at 1.54 Å", "C5 and C8": "3 H at 1.09 Å and 1 O at 1.43 Å", "C6": "2 H at 1.09 Å (110° apart), 1 O at 1.44 Å and 1 C at 1.50 Å (O–C–C 106°)", "H1, H2, H3, H5, H6, H7, H8, H9, H10 and H11": "1 C at 1.08 to 1.09 Å", "H4": "1 O at 0.98 Å, facing 1 O at 1.76 Å (O–H···O 176°)", "B": "2 O at 1.35 and 1.40 Å (122° apart) and 1 C at 1.54 Å", "O1 and O4": "2 C at 1.35 to 1.43 Å (117° apart)", "O2": "1 B at 1.40 Å and 1 C at 1.44 Å (B–O–C 110°)", "O3": "1 H at 0.98 Å and 1 B at 1.35 Å"}, "lowest_mixture_of_other_formulas": [{"formula": "CH4", "space_group": "I-43m", "share_of_atoms": 0.3, "formation_energy_eV_per_atom": -0.258, "structure_is_from": "the Materials Project"}, {"formula": "C", "share_of_atoms": 0.3}, {"formula": "H3BO3", "space_group": "P3_2", "share_of_atoms": 0.28, "formation_energy_eV_per_atom": -1.633, "structure_is_from": "the Materials Project"}, {"formula": "H2O", "space_group": "R-3", "share_of_atoms": 0.12, "formation_energy_eV_per_atom": -1.067, "structure_is_from": "the Materials Project"}], "energy_above_that_mixture_meV_per_atom": 231}, "measured": ["Measured at an unlisted temperature: a = 5.666 Å, b = 8.465 Å, c = 10.467 Å, α = 109.35°, β = 98.65° and γ = 95.75° (J. Chem. Soc., Perkin Trans. 1, 2001; COD 7204265). The relaxed volume is 8.2% smaller. In the measured cell, the relaxed fractional coordinates put every atom but H within 0.15 Å of its measured place, and every H within 0.35 Å. A measured place of H is often rough, above all where it was found with X-rays, which hardly see H and put it too near the atom that it is bonded to."], "notes_on_the_results": {"notes": ["DFT reaches this structure both by itself and after a learned potential has taken the relaxation's first steps. No distortion of lower symmetry was looked for, except any that an order of spins or orbitals brings, so the crystal may be unstable against one.", "Its volume ends 8% smaller than in the measured structure from which it began. The calculation leaves out thermal and zero-point expansion.", "The strongest bonds, judged by their lengths, form separate C₉H₁₁BO₄ groups, and the shortest contact between those is H–O at 1.76 Å. Between atoms other than H it is O–O at 2.74 Å.", "No moments survive from a start with parallel spins.", "The band gap is indirect, from a point near k = (0.42, −0.25, 0.32) to the zone-boundary point k = (0.5, 0, 0). At their nearest, the two edges' k-points lie 0.25 Å⁻¹ apart. The least direct gap lies at the zone-boundary point k = (0.5, 0, 0). Here k is in the reciprocal axes of the conventional cell."]}, "run_times": {"relaxation_and_ground_state": ["The learned potential PET-MAD, first guess at the structure, which DFT may not use (50 atoms): 43 s on 4 vCPUs (AMD EPYC).", "r²SCAN+rVV10 single point, 2 runs (50 atoms, 24 k-points, spin-polarised): 10 to 13 s each on 16 vCPUs (AMD EPYC).", "r²SCAN+rVV10 relaxation, 5 runs (50 atoms): from 10 s (30 k-points, 2 steps) to 30 s (24 k-points, 13 steps) on 16 vCPUs (AMD EPYC), summing to 87 s.", "r²SCAN+rVV10 single point with band energies, 3 runs (50 atoms, 30 k-points): from 7 s (bands at 15 k-points) to 20 s (bands at 115 k-points) on 16 vCPUs (AMD EPYC), summing to 38 s.", "Together these used 42 vCPU-minutes."]}}